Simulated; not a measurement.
{"formula": "La8Ag", "space_group": "I4/mmm", "property": "relaxed structure and formation energy", "method": {"name": "r²SCAN", "program": "dft", "known_error": "On alloys and other crystals with few anions or none in our tests, it missed measured formation enthalpies by 0.05 eV per atom and volumes by 1.5% on average. Its competing phases and elements may have used any of our builds. Put on one zero, their energies agreed within 0.13 meV per atom in nine of ten, but about one magnetic run in fifty ended in another state."}, "notes": ["The hull is built from a list of measured and predicted phases of these elements, in the same method. Most of those were relaxed by a learned potential and then loosely by DFT, which in a few left the potential's cell as it was.", "In our tests the cohesive energies of 22 transition metals missed by 0.4 eV per atom on average, and a compound carries its elements' errors in proportion.", "The states at the Fermi level are averaged over about 0.1 eV.", "A label such as La1 counts that element's sites, in the structure's order.", "The formation energy is relative to double hcp La and fcc Ag.", "Our list of phases has no other structure of this formula, so none was compared."], "values": {"formation_energy_eV_per_atom": 0.016, "energy_above_hull_meV_per_atom": 76, "cohesive_energy_eV_per_atom": 3.8, "band_gap_eV": 0.0, "states_at_fermi_level_per_eV_per_atom": 1.37, "unenhanced_sommerfeld_coefficient_mJ_per_K2_per_mol_of_atoms": 3.22, "density_g_per_cm3": 6.62, "volume_Å3_per_atom": 33.99, "magnetic_order": "none", "dimensions_of_bonding": 3, "is_polar": false, "nearest_neighbours_Å": {"La–Ag": 3.38, "La–La": 3.53}, "neighbours": {"La1": "10 La at 3.53 to 3.73 Å and 2 Ag at 3.69 Å [cuboctahedron]", "La2": "1 Ag at 3.38 Å and 11 La at 3.53 to 4.11 Å [cuboctahedron]", "Ag": "12 La (4 at 3.38 and 8 at 3.69 Å) [cuboctahedron]"}, "energy_above_that_mixture_meV_per_atom": 76}, "structure": {"cell": {"a": 10.877, "c": 5.172}, "sites": [["La", "8h", 0.3286, 0.3286, 0], ["La", "8i", 0.3109, 0, 0], ["Ag", "2a", 0, 0, 0]], "relaxed_in": "r²SCAN", "before_relaxation": {"source": "a calculated one from the Alexandria database", "space_group": "I4/mmm", "cell": {"a": 10.856, "c": 5.202}, "sites": [["La", "8h", 0.3311, 0.3311, 0], ["La", "8i", 0.3171, 0, 0], ["Ag", "2a", 0, 0, 0]]}}, "notes_on_the_results": {"notes": ["DFT reaches this structure both by itself and after a learned potential has taken the relaxation's first steps. No distortion of lower symmetry was looked for, except any that an order of spins or orbitals brings, so the crystal may be unstable against one.", "No lower state came from starting with parallel or opposed spins."]}, "run_times": {"relaxation_and_ground_state": ["The learned potential PET-MAD, first guess at the structure, which DFT may not use (9 atoms): 11 s on 4 vCPUs (AMD EPYC).", "r²SCAN single point, 11 runs (9 atoms): from 16 s (160 k-points, light settings) to 99 s (160 k-points, spin-polarised, light settings) on 4 vCPUs (Intel Xeon), summing to 11 min.", "r²SCAN single point, 8 runs (spin-polarised, light settings): from 25 s to 53 s (both of those: 9 atoms, 160 k-points) on 16 vCPUs (Intel Xeon), summing to 5.0 min.", "r²SCAN relaxation, 2 runs (9 atoms, 160 k-points): 13 s (2 steps) and 34 s (14 steps) on 16 vCPUs (Intel Xeon).", "r²SCAN relaxation (9 atoms, 45 k-points, 4 steps): 8 s on 4 vCPUs (AMD EPYC).", "r²SCAN single point with band energies (9 atoms, 160 k-points, bands at 82 k-points): 13 s on 16 vCPUs (AMD EPYC).", "Together these used 2.3 vCPU-hours."]}}